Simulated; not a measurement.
{"formula": "CoP4O12", "space_group": "P-1", "property": "magnetic ordering temperature, exchange couplings and magnons", "method": {"name": "r²SCAN+U (U = 2.3 eV on Co) fit to collinear orders' energies, with a classical Monte Carlo", "program": "The DFT code and UppASD 6.0.2", "known_error": "On oxides and fluorides with a U it was mostly too low, and came within a quarter of the measured ordering temperature for 7 of 9 in our first test but only 1 of 11 in a second, where it gave 0.1 to 2 times the measured one, and it was far too high for a ferromagnetic iodide."}, "notes": ["These values belong to the calculated collinear order, which may well not be the real one, and another order would have others.", "The couplings are from the energies of collinear orders, with the relaxed crystal held. 22 runs were made, in cells of up to 68 atoms. The k-meshes have 12 to 24 points.", "The Curie–Weiss temperature is much rougher than an ordering temperature, and can have the wrong sign where couplings compete.", "A coupling's neighbours are the number of such pairs that an atom of its first site has, on average.", "With the same couplings, quantum spins S would have mean-field and Curie–Weiss temperatures (S + 1)/S times as large as these classical ones.", "With a U the couplings and magnons may still be too strong. Classical spins order too low, which can hide that in the temperature.", "An element's sites are numbered as they come in the structure.", "The remaining notes are on the crystal's structure and ground state.", "In our tests on oxides, the gap in r²SCAN with a U missed measured ones by 0.5 eV on average, and was about as often too wide as too narrow.", "r²SCAN+U can choose the wrong magnetic order, or give one to a crystal that really has none.", "With a U, an order of the d orbitals can distort a crystal far more than it really does."], "caution": "Some of these results are doubtful; see the notes after them.", "values": {"curie_temperature_K": 41, "mean_field_temperature_K": 64, "curie_weiss_temperature_K": -81, "model_keeps_the_order": true, "magnon_bandwidth_meV": 13, "mean_spins_with_what_they_induce_μB": {"Co2": 3.0, "Co1": 3.0}, "chief_couplings": [{"pair": "Co2–Co1", "distance_Å": 5.79, "neighbours": 2, "spins": "opposed", "J_meV": -3.08}, {"pair": "Co2–Co1", "distance_Å": 5.84, "neighbours": 2, "spins": "opposed", "J_meV": -1.79}, {"pair": "Co2–Co1", "distance_Å": 9.41, "neighbours": 2, "spins": "opposed", "J_meV": -4.51}, {"pair": "Co2–Co2", "distance_Å": 7.64, "neighbours": 2, "spins": "parallel", "J_meV": -0.31}, {"pair": "Co2–Co2", "distance_Å": 7.68, "neighbours": 2, "spins": "parallel", "J_meV": -1.04}, {"pair": "Co1–Co1", "distance_Å": 7.64, "neighbours": 2, "spins": "parallel", "J_meV": -0.8}]}, "structure": {"cell": {"a": 7.182, "b": 7.642, "c": 9.141, "alpha": 107.93, "beta": 90.49, "gamma": 117.66}, "sites": [["Co", "1a", 0, 0, 0], ["Co", "1f", 0.5, 0, 0.5], ["P", "2i", 0.0605, 0.8132, 0.6237], ["P", "2i", 0.212, 0.4106, 0.919], ["P", "2i", 0.2533, 0.8134, 0.1257], ["P", "2i", 0.3072, 0.5914, 0.5785], ["O", "2i", 0.0265, 0.657, 0.156], ["O", "2i", 0.0287, 0.9314, 0.7738], ["O", "2i", 0.1353, 0.655, 0.6512], ["O", "2i", 0.17, 0.3484, 0.4842], ["O", "2i", 0.197, 0.3033, 0.0338], ["O", "2i", 0.2005, 0.9326, 0.53], ["O", "2i", 0.2292, 0.9468, 0.0443], ["O", "2i", 0.314, 0.6567, 0.0035], ["O", "2i", 0.3328, 0.3708, 0.7907], ["O", "2i", 0.4074, 0.7086, 0.4701], ["O", "2i", 0.4153, 0.9237, 0.2703], ["O", "2i", 0.4672, 0.6272, 0.7069]], "relaxed_in": "r²SCAN+U (U = 2.3 eV on Co)", "starting_structure": "a calculated one from the Alexandria database"}, "ground_state": {"method": "r²SCAN+U", "program": "dft", "energy_above_hull_meV_per_atom": 76, "magnetic_order": "ferrimagnetic", "kind_of_order_is_decided_in_this_method": false}, "notes_on_the_results": {"notes": ["They are fitted to E = −Σ J e·e over pairs of unit vectors, so a positive J favours parallel spins. There are 12 couplings, out to 9.4 Å, which take in those of longer bonds. Of the couplings, 6 are too small to tell from none, and taken as none. The fit misses the energies by 0.10 meV per spin, where those energies span 19 meV per spin.", "All of one atom's couplings add up to: Co2 +16.1, Co1 +17.2 meV. In such a sum each counts as positive where it favours this order. In the model, parallel spins lie 19 meV per spin above this order, with the structure held.", "In the model this order is stable against every small turn, so no spiral, canting or other order lies lower.", "The order's stiffness depends on distant couplings, which stand in for all longer ones, so the Monte Carlo's figure is rough.", "The magnons are from linear spin-wave theory without anisotropy, and the long waves depend too much on distant couplings to be settled.", "The remaining notes are on the crystal's structure and ground state.", "The crystal's relaxation began in space group C2/c with 34 atoms in the primitive cell, and didn't keep that symmetry."]}, "run_times": {"this_property": ["r²SCAN+U single point, 22 runs (spin-polarised): from 21 s (34 atoms, 24 k-points) to 82 s (68 atoms, 12 k-points) on 16 vCPUs (Intel Xeon), summing to 21 min.", "UppASD, classical Heisenberg Monte Carlo temperature scan with the model's ground state and spin waves (2 spins and 9 couplings per cell, supercells of some thousands of spins): 22 s on 16 vCPUs (AMD EPYC).", "Together these used 5.6 vCPU-hours."]}}